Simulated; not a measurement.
{"formula": "In7Cl9", "space_group": "Pa-3", "property": "spin–orbit splittings at the band edges", "method": {"name": "r²SCAN with spin–orbit coupling", "program": "dft", "known_error": "In our tests on 11 semiconductors with no atom heavier than tellurium, r²SCAN's split-off energies were typically 5% under the measured ones (in Carrier and Wei, arXiv:cond-mat/0403409), while its gaps are usually too narrow, and its spin splittings have had only one test against measurement (Sakano et al., arXiv:1205.3005)."}, "notes": ["The bands, and so the gap, were made self-consistent with spin–orbit coupling, with no atom moved.", "The crystal has an inversion, which with time reversal keeps every level twofold, so no band's spins are split.", "The remaining notes are on the crystal's structure and ground state.", "The gap of a halide in r²SCAN+rVV10 is typically 25 to 35% too narrow, by our tests."], "structure": {"cell": {"a": 12.049}, "sites": [["In", "4a", 0, 0, 0], ["In", "24d", 0.0712, 0.1737, 0.6817], ["Cl", "4b", 0.5, 0.5, 0.5], ["Cl", "8c", 0.3332, 0.3332, 0.3332], ["Cl", "24d", 0.0457, 0.5515, 0.3016]], "relaxed_in": "r²SCAN+rVV10", "starting_structure": "a calculated one from the Materials Project"}, "values": {"r²SCAN_gap_without_the_coupling_eV": 2.21, "r²SCAN_gap_with_the_coupling_eV": 2.2, "valence_top_at": "Γ", "conduction_bottom_at": "Γ", "valence_spin_splitting_meV": 0, "valence_spin_splitting_coefficient_α_eV_Å": 0, "conduction_spin_splitting_meV": 0, "conduction_spin_splitting_coefficient_α_eV_Å": 0}, "ground_state": {"method": "r²SCAN+rVV10", "program": "dft", "energy_above_hull_meV_per_atom": 0, "magnetic_order": "none"}, "notes_on_the_results": {"notes": ["Without the coupling, neither edge is a threefold level that lies clear of the other bands, so no split-off energy is given."]}, "run_times": {"this_property": ["r²SCAN single point, 2 runs (64 atoms): 20 s (3×3×3 k-mesh) and 23 s (2×2×2 k-mesh) on 4 vCPUs (AMD EPYC 9R45).", "r²SCAN single point with band energies, 2 runs (64 atoms, 2×2×2 k-mesh): 39 s (bands at 6 k-points) and 41 s (bands at 2 k-points) on 4 vCPUs.", "r²SCAN+SOC single point with band energies (64 atoms, 2×2×2 k-mesh, with a search for the band edges over many further k-points): 2.7 min on 16 vCPUs (Intel Xeon).", "Together these used 52 vCPU-minutes."]}}